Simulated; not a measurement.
{"formula": "NiGeAsO6", "space_group": "P-31c", "property": "plasma frequency and Fermi velocity", "method": {"name": "r²SCAN+U (U = 2.4 eV on Ni)", "program": "The DFT code and BoltzTraP2 26.3.1", "known_error": "In our tests on 28 metals, its plasma frequencies missed the measured ones by 13% in the median and were mostly too high, most of all in the magnets Fe and FeSn, at 1.7 and 2.6 times the measured."}, "notes": ["BoltzTraP2 interpolated the bands from 884 irreducible k-points. The sums over the Fermi surface are at 300 K, without spin–orbit coupling. The plasma frequency is Drude's, unscreened. All electrons are taken to have one mean free path λ, which isn't calculated. Correlations that make electrons heavier are left out.", "These figures depend on the U, and this method can leave a real Mott insulator metallic.", "These are the figures of the magnetic order that is given, and can change much with that order.", "The remaining notes are on the crystal's structure and ground state.", "r²SCAN+U can choose the wrong magnetic order, or give one to a crystal that really has none."], "caution": "The crystal's structure or ground state is in some doubt; see the notes after the results.", "values": {"plasma_frequency_eV": 1.34, "rms_fermi_velocity_1e5_m_per_s": 1.53, "resistivity_times_mean_free_path_1e-16_ohm_m2": 45.0, "lowest_plasma_frequency_eV": 1.02, "highest_plasma_frequency_eV": 1.82, "resistivity_times_mean_free_path_along_best_axis_1e-16_ohm_m2": 26.3, "resistivity_times_mean_free_path_along_worst_axis_1e-16_ohm_m2": 70.0, "spin_polarisation_of_current_percent": -100}, "structure": {"cell": {"a": 4.842, "c": 8.59}, "sites": [["Ni", "2b", 0, 0, 0], ["Ge", "2c", "1/3", "2/3", 0.25], ["As", "2d", "2/3", "1/3", 0.25], ["O", "12i", 0.0086, 0.3585, 0.6338]], "relaxed_in": "r²SCAN+U (U = 2.4 eV on Ni)", "starting_structure": "a calculated one from the Alexandria database"}, "ground_state": {"method": "r²SCAN+U", "program": "dft", "energy_above_hull_meV_per_atom": 121, "magnetic_order": "ferromagnetic"}, "notes_on_the_results": {"notes": ["The plasma frequency is 1.02 eV in the ab plane and 1.82 along c, with a root mean square of 1.34.", "The resistivity times λ is 70.0 × 10⁻¹⁶ Ω m² in the ab plane and 26.3 along c, with a harmonic mean of 45.0.", "The mean plasma frequency is 0.01 eV for the majority spin and 1.34 eV for the minority spin, which add in squares. In these sums the two spins have 0.00 and 0.29 states per eV and atom. With one relaxation time, the current's spin polarisation is 100%, in favour of the minority spin.", "The remaining notes are on the crystal's structure and ground state.", "The Ni ions lie on a symmetry axis and, by a rough count from the net moment, may have their d level partly filled. Uniform strains that split it led to no clearly lower state, but no run started from a Jahn–Teller distortion that alternates from ion to ion. So r²SCAN+U could have missed a gap that needs such a distortion, or an order of the orbitals or charges.", "The crystal comes out as a metal with its U, which suits insulators: a U favours moments, and an order of charges or orbitals that would open a gap can be missed."]}, "run_times": {"this_property": ["r²SCAN+U single point with band energies, 8 runs (18 atoms, 768 k-points, spin-polarised): from 26 s (bands at 72 k-points) to 81 s (bands at 320 k-points) on 16 vCPUs (AMD EPYC), summing to 6.5 min.", "BoltzTraP2, band interpolation and Boltzmann transport, 4 runs (18 atoms): from 4 s (8 bands, 72 irreducible k-points) to 8 s (9 bands, 884 irreducible k-points) on 4 vCPUs (Intel Xeon), summing to 21 s.", "Together these used 1.8 vCPU-hours."]}}